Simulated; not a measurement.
{"formula": "Mg4Te3Se", "space_group": "R3m", "property": "lattice thermal conductivity", "of": {"temperature_K": 600}, "method": {"name": "the phonons' Boltzmann equation with three-phonon, four-phonon and isotope scattering, and wave-like tunnelling between branches, on forces from r²SCAN+rVV10", "program": "The DFT code, phono3py 4.13 and FourPhonon 1.3, with our own scripts for the force constants", "known_error": "In our tests near 300 K, some in PBEsol, crystals that were too anharmonic for this method or had imaginary modes came out at 0.3 to 4 times the measured value."}, "notes": ["Te and Se are ordered here on sites with like surroundings, over which a real sample may mix them at random. The conductivity is the ordered model's. Scattering by disorder is left out, so the disordered alloy's may be several times lower, above all where it mixes unlike masses.", "An element's sites are numbered in the order in which the structure lists them.", "Wavevectors q are in the reciprocal axes of the conventional cell.", "The values leave out spin–orbit coupling.", "The remaining notes are on the crystal's structure and ground state.", "The gap in r²SCAN+rVV10 is typically 20 to 30% too narrow, by our tests.", "With spin–orbit coupling a gap in r²SCAN+rVV10 is usually too narrow, so it needn't be nearer the real one than the gap without."], "caution": "Some of these results are doubtful; see the notes after them.", "structure": {"cell": {"a": 4.46, "c": 43.801}, "sites": [["Mg", "3a", 0, 0, 0], ["Mg", "3a", 0, 0, 0.247], ["Mg", "3a", 0, 0, 0.4941], ["Mg", "3a", 0, 0, 0.741], ["Te", "3a", 0, 0, 0.1835], ["Te", "3a", 0, 0, 0.4305], ["Te", "3a", 0, 0, 0.9364], ["Se", "3a", 0, 0, 0.6824]], "relaxed_in": "r²SCAN+rVV10", "starting_structure": "a calculated one from the Alexandria database"}, "values": {"conductivity_W_per_m_K": null}, "ground_state": {"method": "r²SCAN+rVV10", "program": "dft", "energy_above_hull_meV_per_atom": 26, "magnetic_order": "none"}, "notes_on_the_results": {"notes": ["The conductivity isn't settled, since in displacements as large as thermal motion's at 600 K the cubic forces are 31.9% of the harmonic ones, and we trust force constants of the lattice at rest only up to 30%. Its phonons' widths are on average 2.6% of their frequencies. The fitted force constants give no imaginary phonon.", "The solution itself came to 3.93 W/(m K), as a mean over directions. That and the figures below may be far off, and count as no values. In our tests, crystals that were too anharmonic mostly came out at 0.4 to 0.9 times their measured conductivities, but CuI at 4 times. The force constants were fitted to the forces in 170 randomly displaced supercells, with Born charges found by perturbation theory with r²SCAN.", "By direction, the solution came to 4.19 W/(m K) in the plane of a and b, and 3.41 along c.", "The heat capacity is 1.29 MJ/(m³ K). In displacements as large as classical thermal motion's, the cubic forces are 32% of the harmonic ones. The strongest bonds set that figure, which says little of a loosely held atom. Over all the modes, most of which carry little heat, the phonons' widths are on average 2.6% of their frequencies, and would be 1.1% without four-phonon scattering. Four-phonon collisions make 29% of the scattering of those that carry the heat.", "Half of the heat is carried by phonons below 38 cm⁻¹, and nine tenths below 81, in a spectrum that reaches 320 and whose widest gap runs from 145 to 214. Half is carried by free paths of over 35 nm, in modes that hold 1.8% of the heat capacity. Half is carried by phonons that are faster than 2.0 km/s, and half by those that live longer than 17 ps. These medians follow whichever modes still carry the heat, so more scattering can raise them.", "By frequency, 19% of the heat is carried below 20 cm⁻¹, and from there, in steps of 10 cm⁻¹, the shares are 17, 16, 12, 10, 8, 6, 4 and 2%, with 5% above 100. By branch, counted from the lowest at each wavevector, the first 6 carry 17, 22, 16, 7, 7 and 6%, and the other 18 together 24%.", "These are the 8 modes with the largest shares of the heat on this mesh of 1,521 wavevectors, each with its number of equivalent wavevectors, its frequency, speed and lifetime, and their joint share: branch 3 at q = (1/13, 0, 0), ×6, 28 cm⁻¹, 4.2 km/s, 37 ps, 2.5%; branch 2 at q = (1/13, 0, 0), ×6, 14 cm⁻¹, 2.0 km/s, 150 ps, 2.4%; branch 2 at q = (0, 1/13, 1/3), ×6, 16 cm⁻¹, 2.1 km/s, 140 ps, 2.1%; branch 3 at q = (0, 0, 1/3), ×2, 11 cm⁻¹, 4.4 km/s, 280 ps, 2.0%; branch 3 at q = (0, 1/13, 1/3), ×6, 27 cm⁻¹, 3.8 km/s, 40 ps, 1.9%; branch 3 at q = (1/13, 0, 1/3), ×6, 31 cm⁻¹, 4.2 km/s, 30 ps, 1.8%; branch 1 at q = (0, 1/13, 1/3), ×6, 15 cm⁻¹, 2.1 km/s, 120 ps, 1.7%; branch 1 at q = (1/13, 0, 0), ×6, 12 cm⁻¹, 2.0 km/s, 110 ps, 1.6%. The modes nearest Γ also stand for the longer waves that the mesh misses, so their shares, and those of the lowest frequencies, depend on the mesh. The four-phonon rates are sampled at random, so the lifetime and share of a mode that is scattered mostly that way can be far off.", "It would be 46% higher without four-phonon scattering, 2% higher with one isotope of each element, and 1% lower by relaxation times, which treat every collision as resisting the flow. Tunnelling between modes gives 3% of it, or 0.13 W/(m K), which is left out of the shares of the heat above. Our own correction for the longest sound waves, which phono3py's mesh samples poorly, gives 7% of the conductivity. In grains of 100 nm, whose walls scatter every phonon, it is 2.59 W/(m K), or 66% as much. Of the heat in those grains, tunnelling aside, half is carried below 48 cm⁻¹ and nine tenths below 90, and the lowest three branches carry 43%. With the bulk crystal's tunnelling, the conductivity within such a grain is 2.89 W/(m K) along a, 2.89 along b and 1.99 along c. Tunnelling isn't calculated again for the mean values without four-phonon scattering, with one isotope of each element and in grains, but is held at 0.13 W/(m K).", "By the fitted force constants, the lowest optical mode at Γ is 31 cm⁻¹, moving the atoms mostly perpendicular to c, with 75% of its kinetic energy on Te (37% on Te2 and 23% on Te1) and 17% on Mg; and the lowest mode of the waves that double the cell, at q = (0, 0, 3/2), is 18 cm⁻¹, moving the atoms mostly perpendicular to c, with 58% of its kinetic energy on Te (37% on Te2 and 19% on Te3), 24% on Se and 18% on Mg. Under 40 cm⁻¹ the fit can be off by tens of cm⁻¹, and can hide a weak instability.", "A separate calculation of its harmonic spectrum, by frozen waves, found no imaginary mode at its own wavevectors.", "The remaining notes are on the crystal's structure and ground state.", "Another structure of this formula, one from the Materials Project in space group P-4m2, lies 7 meV per atom below the crystal."]}, "run_times": {"this_property": ["Drawing of randomly displaced supercells: 1 s on 4 vCPUs (Intel Xeon).", "r²SCAN+rVV10 single point, 174 runs: from 9 s (40 atoms, 4 k-points) to 34 s (40 atoms, 20 k-points) on 16 vCPUs (AMD EPYC), summing to 45 min.", "r²SCAN DFPT permittivity and Born charges with their ground state (8 atoms, 100 k-points, further k-points of its own for the field's response): 26 s on 16 vCPUs (AMD EPYC).", "phono3py and FourPhonon, phonon Boltzmann transport with three-phonon scattering and randomly sampled four-phonon processes, after a fit of force constants to given forces (8 atoms, 1,521 three-phonon q-points): 2.7 min on 16 vCPUs (AMD EPYC).", "Together these used 13 vCPU-hours."]}}